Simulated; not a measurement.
{"formula": "Ti6GaC", "space_group": "R-3", "property": "electric field gradients and quadrupole couplings", "method": {"name": "r²SCAN", "program": "dft", "known_error": "In our tests on 74 crystals, none a known magnet or with a U, 83 quadrupole couplings lay typically 10% from the measured ones, but small ones can be far off, and in four salts with nearly degenerate d orbitals Fe's Mössbauer splittings were mostly 1.6 to 3 times too large."}, "notes": ["The gradients are for atoms at rest. Vzz is the tensor's principal value of largest size. A coupling is the size of eQVzz/h, for the isotope's tabulated quadrupole moment Q (Stone, IAEA, INDC(NDS)-0833, 2021).", "The gradients are those of the magnetic state, whose order, uneven filling of the orbitals or slight distortion can give a site a gradient or an asymmetry that the structure's symmetry forbids. Where it makes a site's atoms differ, the largest is given. An NQR line leaves out the hyperfine field of that order, which would split it."], "caution": "Some of these results are doubtful; see the notes after them.", "values": {"sites": {"Ti": {"Vzz_1e21_V_per_m2": -5.15, "asymmetry": 0.35, "isotope": "49Ti", "quadrupole_coupling_size_MHz": 30.8, "highest_NQR_line_MHz": 6.51}, "Ga": {"Vzz_1e21_V_per_m2": 2.09, "asymmetry": 0.0, "Vzz_axis": "along c", "isotope": "69Ga", "quadrupole_coupling_size_MHz": 8.62, "highest_NQR_line_MHz": 4.31}, "C": {"Vzz_1e21_V_per_m2": 0.13, "asymmetry": 0.0}}}, "structure": {"cell": {"a": 7.806, "c": 7.064}, "sites": [["Ti", "18f", 0.0755, 0.2484, 0.6644], ["Ga", "3a", 0, 0, 0], ["C", "3b", 0, 0, 0.5]], "relaxed_in": "r²SCAN", "starting_structure": "a calculated one from the Alexandria database"}, "ground_state": {"method": "r²SCAN", "program": "dft", "energy_above_hull_meV_per_atom": 94, "magnetic_order": "ferromagnetic", "kind_of_order_is_decided_in_this_method": false}, "notes_on_the_results": {"notes": ["By Löwdin's projections, Ga's p orbital along the axis of Vzz holds 0.98 electrons, and the two across it 1.02 each on average. These counts move charge from anions to cations, so they compare only between sites with like neighbours, and to about 0.03 electron. In our tests an imbalance of under 0.2 electron followed the gradient poorly.", "At Ti and C, a coarser mesh of k-points may change the gradient by up to a quarter, or by 0.04 × 10²¹ V/m² where it is small.", "The remaining notes are on the crystal's structure and ground state.", "The magnetic order is undecided, since the lowest states are too close to rank with confidence. DFT often gives a metal weak moments that the real one lacks, so this one's may not be real."]}, "run_times": {"this_property": ["r²SCAN single point with electric field gradients, 2 runs (8 atoms, spin-polarised): 36 s (1,408 k-points) and 2.1 min (16×16×16 k-mesh) on 16 vCPUs (AMD EPYC).", "r²SCAN single point (8 atoms, 800 k-points, spin-polarised): 29 s on 16 vCPUs (AMD EPYC).", "Together these used 51 vCPU-minutes."]}}